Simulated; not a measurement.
{"formula": "RbAgCaCl4", "space_group": "P2_1/m", "property": "spin–orbit splittings at the band edges", "method": {"name": "r²SCAN with spin–orbit coupling", "program": "dft", "known_error": "In our tests on 11 semiconductors with no atom heavier than tellurium, r²SCAN's split-off energies were typically 5% under the measured ones (in Carrier and Wei, arXiv:cond-mat/0403409), while its gaps are usually too narrow, and its spin splittings have had only one test against measurement (Sakano et al., arXiv:1205.3005)."}, "notes": ["The bands, and so the gap, were made self-consistent with spin–orbit coupling, with no atom moved.", "The crystal has an inversion, which with time reversal keeps every level twofold, so no band's spins are split.", "Coordinates of k are in the reciprocal axes of the conventional cell.", "The remaining notes are on the crystal's structure and ground state.", "r²SCAN+rVV10 puts Cu's and Ag's filled d levels too high, so such a compound's gap is typically 1 to 2 eV too narrow, and can close."], "structure": {"cell": {"a": 6.835, "b": 6.89, "c": 8.274, "beta": 97.53}, "sites": [["Rb", "2e", 0.1854, 0.25, 0.0551], ["Ag", "2e", 0.3687, 0.25, 0.6803], ["Ca", "2e", 0.8219, 0.25, 0.5481], ["Cl", "2e", 0.4514, 0.25, 0.3914], ["Cl", "2e", 0.694, 0.25, 0.8584], ["Cl", "4f", 0.0917, 0.5068, 0.7052]], "relaxed_in": "r²SCAN+rVV10", "starting_structure": "a calculated one from the Alexandria database"}, "values": {"r²SCAN_gap_without_the_coupling_eV": 3.98, "r²SCAN_gap_with_the_coupling_eV": 3.95, "valence_top_at": "near k = (0.46, 0, −0.46)", "conduction_bottom_at": "Γ", "valence_spin_splitting_meV": 0, "valence_spin_splitting_coefficient_α_eV_Å": 0, "conduction_spin_splitting_meV": 0, "conduction_spin_splitting_coefficient_α_eV_Å": 0}, "ground_state": {"method": "r²SCAN+rVV10", "program": "dft", "energy_above_hull_meV_per_atom": 70, "magnetic_order": "none"}, "notes_on_the_results": {"notes": ["Without the coupling, neither edge is a threefold level that lies clear of the other bands, so no split-off energy is given."]}, "run_times": {"this_property": ["r²SCAN single point (14 atoms, 30 k-points): 14 s on 4 vCPUs (Intel Xeon).", "r²SCAN single point (14 atoms, 120 k-points): 15 s on 16 vCPUs (Intel Xeon).", "r²SCAN single point with band energies, 2 runs (14 atoms, 30 k-points): 12 s (bands at 85 k-points) and 15 s (bands at 36 k-points) on 16 vCPUs.", "r²SCAN+SOC single point with band energies (14 atoms, 30 k-points, with a search for the band edges over many further k-points): 19 s on 16 vCPUs (Intel Xeon).", "Together these used 17 vCPU-minutes."]}}